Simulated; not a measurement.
{"reaction": "Si(NCO)(NMe2)3 → Si(NMe2)3 + NCO", "what": "Loss of NCO from tris(dimethylamino)(isocyanato)silane as a radical, in the gas", "ligands": {"NCO": "isocyanato", "NMe2": "dimethylamido"}, "about": "Each species is calculated as one uncharged molecule in vacuum, in its lowest form found, whatever its form in a real solid, liquid or vapour. Molecules are chosen to fill series, and some have never been made.", "series": ["Loss of NCO from M(NCO)(NMe2)3 as a radical, in the gas", "Loss of X from Si(NMe2)3X as a radical, in the gas", "Loss of NCO from Si(NCO)Z3 as a radical, in the gas"], "method": {"program": "The DFT code, in Gaussian basis sets, with all electrons and scalar relativity (X2C).", "structures": "Shapes, conformers and spins were searched with the learned potential OrbMol-v2. The lowest few of each spin were then relaxed in PBE0-D3(BJ), which also gave the harmonic vibrations. That used x2c-TZVPPall on C and H, and the energies' basis on other atoms.", "energies": "Single points on those structures, each with a search for lower electronic states, in x2c-TZVPPall (quadruple zeta from K on) with added diffuse functions, and with no counterpoise correction. Open shells are unrestricted, and so is a singlet where that lowers it. Each species has the spin that is lowest in ωB97M-V, which is the main method. ωB97M(2) is a double hybrid.", "CCSD(T)": "On restricted Hartree–Fock orbitals, in x2c-TZVPPall, plus MP2's change on going to x2c-QZVPPall with added diffuse functions. Hf to Hg instead have cc-pwCVTZ-PP and cc-pwCVQZ-PP, with core potentials. The valence is correlated, with any shells just under it, and the rest is frozen. It isn't extrapolated to a complete basis.", "thermal_terms": "An ideal gas at 1 bar, of rigid rotors with PBE0-D3(BJ)'s unscaled harmonic vibrations. The entropy of modes under about 100 cm⁻¹ is damped by Grimme's formula. Only one conformer counts, so entropies and free energies of floppy molecules are rough. All the methods share these terms, and the spin–orbit shift.", "charges_and_bond_orders": "Intrinsic charges and spin populations come from the DFT code's own form of intrinsic atomic orbitals, and bond orders are Wiberg–Mayer indices in similar orbitals.", "spin_orbit_coupling": "Only degenerate radicals' first-order lowering is counted, from their PBE0 orbitals, or for a free atom from the DFT code's built-in PBE atom."}, "check_against_measurements": "This reaction counts as unchecked, as the check had too few cases like it. On 36 measured main-group bond enthalpies (nearly all to H, halogens or alkyls, and none of them to Ga or In), ωB97M-V is off by a mean of 10 kJ/mol (3.1%), and passes the marks that were set beforehand.", "check_of_the_search": "Of 139 random reactions that were searched again, with 2.5 times the effort and other random starts, 0 of 263 species and 2 of 32 saddles came out over 4 kJ/mol lower. The largest fall in a barrier was 41 kJ/mol (13%). The reaction enthalpies moved by a mean of 0.1 kJ/mol (0.04%). That leaves out 1 whose repeat hadn't ended.", "products_less_reactants": {"enthalpy_at_298_K_kJ_per_mol": {"ωB97M-V": 536.5, "PBE0-D3(BJ)": 516.9, "r²SCAN-D4": 503.9, "ωB97M(2)": 536.7, "CCSD(T)": 530.2}, "agreement": "The 5 values agree on its sign. They span 33 kJ/mol, or 6% of ωB97M-V's.", "its_parts_kJ_per_mol": {"ωB97M-V electronic energy": 549.4, "spin–orbit shift": -0.5, "PBE0-D3(BJ) zero-point energy": -14.9, "heating to 298 K": 2.6}, "PBE0-D3(BJ)_entropy_at_298_K_J_per_mol_K": 178, "ωB97M-V_Gibbs_energy_at_1_bar_kJ_per_mol": {"298 K": 483, "500 K": 446, "700 K": 408}, "D3(BJ)_dispersion's_part_of_PBE0's_value_kJ_per_mol": 14.6}, "the_broken_bond_in_PBE0-D3(BJ)": {"ligand": "NCO", "distances_Å": {"Si–N": 1.735}, "bond_order": 0.71, "relaxed_force_constant_N_per_m": 329, "ligand's_intrinsic_charge_e": -0.48, "ligand's_Bader_charge_e": -0.85, "electronic_energy_to_part_the_unrelaxed_fragments_kJ_per_mol": 537, "their_relaxation_afterwards_kJ_per_mol": {"the rest": -5, "the ligand": -4}}, "ceilings_on_the_rate": {"method": "A rough ceiling, as no path was searched: the equilibrium constant, times the rate at which the two products would rejoin if every collision of hard spheres 5 Å across did so, and at most kT/h. A barrier to rejoining, a change of spin or the need to line up makes the real rate lower, perhaps by powers of ten. It's the forward rate alone, in the high-pressure limit, so a small molecule at a reactor's pressure can be far slower, and a surface far faster. The rates aren't checked against measurements, and an error of 10 kJ/mol changes one 8-fold at 300 °C. The methods share their entropies, whose error can be tenfold too, and isn't in the spread.", "200 °C": {"log10_of_the_rate_per_s": {"ωB97M-V": -40.0, "PBE0-D3(BJ)": -37.8, "r²SCAN-D4": -36.3, "ωB97M(2)": -40.0, "CCSD(T)": -39.3}, "spread_across_methods_in_powers_of_ten": 3.6, "in_ωB97M-V": {"set_by": "the products' parting", "ΔH_kJ_per_mol": 536, "log10_of_the_prefactor_of_exp(−ΔH/RT)_per_s": 19.2}}, "300 °C": {"log10_of_the_rate_per_s": {"ωB97M-V": -29.6, "PBE0-D3(BJ)": -27.8, "r²SCAN-D4": -26.6, "ωB97M(2)": -29.6, "CCSD(T)": -29.0}, "spread_across_methods_in_powers_of_ten": 3.0, "in_ωB97M-V": {"set_by": "the products' parting", "ΔH_kJ_per_mol": 535, "log10_of_the_prefactor_of_exp(−ΔH/RT)_per_s": 19.2}}, "400 °C": {"log10_of_the_rate_per_s": {"ωB97M-V": -22.3, "PBE0-D3(BJ)": -20.8, "r²SCAN-D4": -19.8, "ωB97M(2)": -22.4, "CCSD(T)": -21.8}, "spread_across_methods_in_powers_of_ten": 2.5, "in_ωB97M-V": {"set_by": "the products' parting", "ΔH_kJ_per_mol": 534, "log10_of_the_prefactor_of_exp(−ΔH/RT)_per_s": 19.1}}}, "species": [{"species": "Si(NCO)(NMe2)3", "name": "tris(dimethylamino)(isocyanato)silane", "formula": "C7H18N4OSi", "spin": "singlet", "starts_relaxed": {"by the learned potential": 32, "by DFT, until clearly higher": 2}, "in_PBE0-D3(BJ)": {"bonds_to_the_centre": [{"ligand": "NCO", "count": 1, "distances_Å": {"Si–N": 1.735}, "bond_order": 0.71, "relaxed_force_constant_N_per_m": 329, "ligand's_intrinsic_charge_e": -0.48}, {"ligand": "NMe2", "count": 3, "distances_Å": {"Si–N": 1.704}, "bond_order": 0.84, "relaxed_force_constant_N_per_m": 445, "ligand's_intrinsic_charge_e": -0.35}], "angles_degrees": {"N–Si–N": [104, 108, 111, 113]}, "centre's_charge_e": {"intrinsic": 1.52, "Bader": 3.17}, "dipole_moment_D": 3.1, "highest_filled_level_eV": -6.34, "orbital_gap_eV": 5.99, "zero_point_energy_kJ_per_mol": 691.7, "entropy_at_298_K_J_per_mol_K": 563, "strongest_harmonic_infrared_bands_[cm⁻¹,km/mol]": [[1029, 403], [2394, 1642], [2981, 325], [2989, 222], [3026, 263]], "atoms_Å": "Si 0.000 0.000 0.000; O 1.481 -2.647 2.593; C 1.190 -1.940 1.709; N 0.931 -1.240 0.778; C 0.270 1.021 -2.521; N 0.904 0.388 -1.392; C 2.343 0.406 -1.449; H -0.815 0.924 -2.452; H 0.589 0.552 -3.459; H 0.510 2.092 -2.590; H 2.747 1.428 -1.444; H 2.700 -0.084 -2.363; H 2.764 -0.128 -0.598; C -1.671 -1.976 -0.909; N -1.534 -0.654 -0.349; C -2.758 0.104 -0.356; H -2.407 -2.567 -0.349; H -2.002 -1.940 -1.956; H -0.721 -2.508 -0.876; H -2.589 1.102 0.048; H -3.162 0.212 -1.373; H -3.531 -0.386 0.250; C 0.530 2.563 0.913; N -0.222 1.341 1.031; C -0.901 1.199 2.296; H 1.304 2.650 1.688; H -0.127 3.437 1.007; H 1.020 2.615 -0.059; H -1.455 0.260 2.329; H -1.617 2.015 2.454; H -0.198 1.207 3.141"}}, {"species": "Si(NMe2)3", "name": "tris(dimethylamido)silicon", "formula": "C6H18N3Si", "spin": "doublet", "⟨S²⟩_in_ωB97M-V": 0.752, "starts_relaxed": {"by the learned potential": 32, "by DFT, until clearly higher": 1}, "in_PBE0-D3(BJ)": {"bonds_to_the_centre": [{"ligand": "NMe2", "count": 3, "distances_Å": {"Si–N": 1.728}, "bond_order": 0.89, "relaxed_force_constant_N_per_m": 370, "ligand's_intrinsic_charge_e": -0.33}], "angles_degrees": {"N–Si–N": [108, 110]}, "centre's_charge_e": {"intrinsic": 1.02, "Bader": 2.32}, "centre's_intrinsic_spin_population": 0.68, "dipole_moment_D": 0.96, "highest_filled_level_eV": -4.45, "orbital_gap_eV": 3.3, "zero_point_energy_kJ_per_mol": 650.1, "entropy_at_298_K_J_per_mol_K": 510, "strongest_harmonic_infrared_bands_[cm⁻¹,km/mol]": [[1016, 439], [1243, 182], [1325, 171], [2982, 630], [3016, 274]], "atoms_Å": "Si 0.000 0.000 0.000; C -2.294 -1.256 -1.024; N -1.234 -1.208 -0.052; C -1.082 -2.426 0.703; H -3.261 -1.434 -0.537; H -2.355 -0.309 -1.560; H -2.146 -2.060 -1.758; H -0.238 -2.343 1.391; H -0.901 -3.293 0.054; H -1.980 -2.638 1.297; C 0.064 0.941 -2.590; N -0.280 1.191 -1.214; C -0.769 2.521 -0.964; H -0.813 1.019 -3.247; H 0.477 -0.064 -2.700; H 0.816 1.653 -2.955; H -0.973 2.652 0.098; H -1.700 2.715 -1.516; H -0.042 3.284 -1.272; C 1.098 1.516 2.009; N -0.021 0.727 1.562; C -1.047 0.552 2.556; H 1.855 1.578 1.225; H 1.572 1.080 2.899; H 0.791 2.539 2.265; H -0.662 0.051 3.454; H -1.862 -0.047 2.151; H -1.459 1.520 2.874"}}, {"species": "NCO", "name": "the neutral radical of the isocyanato ligand", "formula": "CNO", "smiles": "[N]=C=O", "spin": "doublet", "⟨S²⟩_in_ωB97M-V": 0.764}], "run_times": ["search over shapes, conformers and spins, with the learned potential OrbMol-v2, 3 runs (3 to 31 atoms): 10 to 252 s each on 4 vCPUs (AMD EPYC).", "PBE0-D3(BJ) relaxations and vibrations, in the DFT code, 2 runs (28 to 31 atoms): 95 to 252 s each on 16 vCPUs (AMD EPYC).", "single points in four functionals, with PBE0's charges and bond orders, in the DFT code, 2 runs (28 to 31 atoms): 55 to 164 s each on 16 vCPUs (AMD EPYC).", "PBE0-D3(BJ) relaxations and vibrations, in the DFT code (3 atoms): 67 s on 4 vCPUs (Intel Xeon).", "single points in four functionals, with PBE0's charges and bond orders, in the DFT code (3 atoms): 20 s on 4 vCPUs (AMD EPYC).", "CCSD(T) in a triple-zeta basis, and MP2 in a quadruple-zeta one, in the DFT code, 2 runs (28 to 31 atoms): 60 to 63 s each on one H200.", "CCSD(T) in a triple-zeta basis, and MP2 in a quadruple-zeta one, in the DFT code (3 atoms): 20 s on 4 vCPUs (AMD EPYC).", "PBE0-D3(BJ) single points of the two unrelaxed fragments, in the DFT code (28 atoms): 12 s on 8 vCPUs (AMD EPYC)."]}